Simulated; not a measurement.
{"series": "Guests making the same hops into vacancies of amorphous NbN, in which only the guest changes", "guest": "Ge", "host": "amorphous NbN", "what": "One Ge atom on a site of Nb, hopping into a vacancy of that site's element beside it. A real glass needn't diffuse by vacancies, which can close up, above all when it's warm.", "method": "Plane-wave PAW DFT in our DFT code, in neutral cells at the host's own lattice, with a Gaussian smearing of 0.1 eV and no vibrational terms. r²SCAN relaxed the atoms to about 0.025 eV/Å, and ran climbing-image elastic bands to 0.06, at the one k-point (¼, ¼, ¼) and without the program's default test that a top has only one unstable direction. Its energies are single points with a search for lower electronic states, on a shifted 2×2×2 mesh, with a smooth cutoff centred on 510 eV, and are extrapolated to no smearing. PBEsol and RPBE have the same structures, scaled to the host's volume in that functional, with no relaxation or search of their own, so a very low barrier can come out negative. They start from r²SCAN's state, or for a foreign guest from V to Ni afresh, with a moment on it.", "search": "The learned potential PET-MAD-S 1.6 tried 24 random vacancies, each with up to three of its nearest like atoms. 23 stayed open at both ends of a hop with a barrier, and each took its easiest such hop. r²SCAN ran 12 of them for the host's own atom, and these are among those that it confirmed. So they aren't a fair sample of all its sites, and probably favour that atom over a guest. A guest starts from that atom's band. The potential also relaxed three bowed paths for it, and r²SCAN ran the lowest that went another way, if that was about as low. Other neighbours' hops, and the vacancy's way back round the guest, weren't tried.", "definitions": "The substitution energy is that of exchanging a host atom for the guest, with both elements as reservoirs. It and the binding count from any lower state to which the host relaxed once its atom was put back (host_settled_by_eV). A vacancy's formation energy is against its own element too. The binding is positive where the guest makes the vacancy cheaper to form. The barrier is the path's top over its start. The activation over the host's own atom is the guest's barrier, less that atom's on the same hop and less the binding. An element's reference is its crystal, relaxed in each functional: diamond-type Ge; body-centred cubic Nb. A rate is (kT/h) exp(−barrier/kT), with that prefactor assumed, for a guest that is already at the start. It ignores the hop back, and so is no rate of diffusion. Neighbours lie within 0.45 Å of the sum of the two covalent radii. Charges and volumes are Bader's, and are null where the program warned of unstable basins at or beside the guest, and for Be, whose charges proved erratic. Moments are Hirshfeld's, and in a host that is otherwise no magnet a small one on the cell alone may be an artefact. atoms_near lists those within 3.6 Å of the guest, by their x, y and z from it in Å. band is at the one k-point, and gives each image's distance of the guest from its start in Å, and its energy in eV. Of the other bands, an unfinished one was usually stopped as too high, so its top is no saddle, and one to no well ends under 0.05 eV below its top. band's_warnings are the program's own codes. estimated_change_at_a_relaxed_volume_eV comes from the pressures and the bulk modulus, and isn't included in any value.", "lab_check": "This sort of host hasn't been checked. In metallic glasses, changes between guests in the main method's mean activation over the host's own atom missed those in measured activation energies of diffusion by 105% of their size.", "known_errors": "Sites differ, and one guest's barriers in one host scatter by a median 60% of their mean. A missed path leaves a barrier too high. Twice as many bowed paths from another seed moved 48 barriers by a mean of 0.000 eV (0.0% of their mean size). Going from the one k-point to the mesh moved 1309 barriers of voids and vacancies by a mean of 0.05 eV (5% of their mean size), and a 3×3×3 mesh then moved 16 voids' barriers by a mean of 0.02 eV (1% of their mean size). VASP's r²SCAN, on the same structures, differed from 23 barriers by a mean of 0.005 eV (0.5% of their mean size). The test of a top's order left 13 voids' barriers unchanged, 12 of them in metallic glasses. Three more, in trial cells of nitrides, gave no comparison, as the repeat found a lower start. No larger cell was tried.", "the_host": {"cells": "3 periodic cells with no surface, chosen from four or five for a low energy and no strong Bragg peak, though so small a cell can be partly ordered or demixed. Learned potentials quenched them from the melt (NEP89, under 1 GPa, at about 100 K/ps; PET-MAD-S 1.6 at about 200 K/ps), with springs to keep hot anions from pairing. The learned PET-MAD-S 1.6 annealed each briefly and kept whichever of 500 or more local disturbances, swaps of unlike atoms among them, lowered it, and r²SCAN relaxed it to about zero stress. Such a glass can still settle further, and a deposited film can be more porous, less pure or crystalline.", "atoms_in_a_cell": {"N": 56, "Nb": 56}, "in_r²SCAN_without_spin": {"density_g_cm3": 7.47, "one_cell's_rough_bulk_modulus_GPa": 240, "states_at_the_Fermi_level_per_eV_and_atom": 0.36, "mean_Bader_charges_e": {"N": -1.64, "Nb": 1.64}}}, "over_the_hops": {"on_Nb_sites": {"substitution_energy_eV": {"count": 4, "mean": {"r²SCAN": 2.92, "PBEsol": 2.92, "RPBE": 2.72}, "r²SCAN's_range": [2.38, 3.54], "r²SCAN's_standard_error": 0.26, "methods'_agreement_beyond_0.05_eV": {"on_each_member's_sign": {"agree": 4, "disagree": 0}, "on_each_pair's_order": {"agree": 6, "disagree": 0}}}, "activation_over_the_host's_own_atom_eV": {"count": 4, "mean": {"r²SCAN": -0.47, "PBEsol": -0.77, "RPBE": -0.67}, "r²SCAN's_range": [-1.68, 0.94], "r²SCAN's_standard_error": 0.63, "methods'_agreement_beyond_0.05_eV": {"on_each_member's_sign": {"agree": 3, "disagree": 0, "too_close_to_tell": 1}, "on_each_pair's_order": {"agree": 6, "disagree": 0}}}}}, "hops": [{"hop": 1, "cell": 1, "between_sites_of": "Nb", "doubts": ["Some of these results are doubtful; see the notes after them."], "substitution_energy_eV": {"r²SCAN": 3.54, "PBEsol": 3.25, "RPBE": 3.21}, "activation_over_the_host's_own_atom_eV": {"r²SCAN": -1.68, "PBEsol": -1.76, "RPBE": -1.81}, "barrier_of_the_host's_own_atom_eV": {"r²SCAN": 2.01, "PBEsol": 2.09, "RPBE": 2.08}, "vacancy's_formation_energy_with_no_guest_eV": {"r²SCAN": 2.14, "PBEsol": 2.45, "RPBE": 1.7}, "in_r²SCAN": {"with_no_vacancy": {"distance_from_the_site_Å": 0.4, "neighbours": {"N": {"count": 2, "shortest_Å": 2.07, "mean_Å": 2.07}, "Nb": {"count": 9, "shortest_Å": 2.76, "mean_Å": 3.0}}, "charge_e": 0.55, "volume_Å³": 13.5, "moment_μB": 0.0}, "at_the_start": {"neighbours": {"N": {"count": 2, "shortest_Å": 1.96, "mean_Å": 2.02}, "Nb": {"count": 7, "shortest_Å": 2.89, "mean_Å": 3.02}}, "charge_e": 0.75, "volume_Å³": 14.5, "moment_μB": 0.0, "atoms_near": "N 0.99 0.74 1.52; N -0.51 1.88 -0.70; N -0.81 -1.31 2.01; N 0.67 -2.38 -0.70; N -1.01 -0.53 -2.32; Nb 1.06 -1.12 -2.44; Nb -2.25 1.75 0.58; Nb -2.63 -1.08 0.89; Nb 0.94 2.75 0.72; Nb -0.61 0.63 2.89; Nb 0.95 1.73 -2.36; Nb -1.38 -2.54 -1.55; Nb -0.25 -3.11 1.07; Nb -2.06 1.45 -2.27; N -3.30 0.26 -0.75; N 2.44 2.28 -0.66; N 2.63 0.13 -2.25; N -0.76 2.66 2.19"}, "at_the_top": {"neighbours": {"N": {"count": 2, "shortest_Å": 1.84, "mean_Å": 2.04}, "Nb": {"count": 5, "shortest_Å": 2.88, "mean_Å": 2.99}}, "charge_e": 0.74, "volume_Å³": 16.2, "moment_μB": 0.0, "atoms_near": "N 0.46 1.25 1.28; N -1.36 -0.87 1.55; N -0.07 -2.16 -1.16; N -1.10 2.35 -1.08; Nb 0.53 -0.83 -2.71; Nb 1.90 -2.19 -0.33; Nb -0.83 -2.77 0.67; Nb -1.22 1.06 2.52; N -1.51 -0.04 -2.62; Nb 0.34 3.14 0.31; Nb -3.24 -0.70 0.49; N 2.04 0.54 -2.63; N 1.85 2.67 -1.02; Nb 0.31 2.05 -2.76; Nb -2.04 -2.05 -1.98; N 0.99 -3.12 1.36; Nb -2.81 2.16 0.22; N 3.45 -0.86 -0.38"}, "moving_most_across_the_top": "the guest", "at_the_end": {"neighbours": {"N": {"count": 1, "shortest_Å": 1.81, "mean_Å": 1.81}, "Nb": {"count": 5, "shortest_Å": 2.59, "mean_Å": 2.99}}, "charge_e": 0.63, "volume_Å³": 16.1, "moment_μB": 0.0}, "jump_Å": 1.53, "neighbours_left_behind": 5, "other_atoms_that_moved_over_1_Å": [], "band": [[0.0, 0.0], [0.0, 0.0], [0.1, 0.05], [0.3, 0.2], [0.6, 0.37], [0.8, 0.45], [1.0, 0.38], [1.2, 0.22], [1.3, 0.1], [1.5, 0.01], [1.5, 0.0]], "other_bands'_tops_eV": ["0.45"], "moved_with_spin": false, "rise_in_the_cell's_pressure_from_start_to_top_GPa": 0.34, "estimated_change_at_a_relaxed_volume_eV": {"barrier": 0.0}}, "notes_on_the_results": {"doubts": ["At the end, the guest lies over 1 Å from its place in the hop of the host's own atom."]}}, {"hop": 2, "cell": 1, "between_sites_of": "Nb", "doubts": ["Some of these results are doubtful; see the notes after them."], "substitution_energy_eV": {"r²SCAN": 2.64, "PBEsol": 2.87, "RPBE": 2.66}, "activation_over_the_host's_own_atom_eV": {"r²SCAN": 0.94, "PBEsol": 0.36, "RPBE": 0.48}, "barrier_of_the_host's_own_atom_eV": {"r²SCAN": 0.76, "PBEsol": 0.9, "RPBE": 0.91}, "vacancy's_formation_energy_with_no_guest_eV": {"r²SCAN": 1.62, "PBEsol": 2.1, "RPBE": 1.29}, "in_r²SCAN": {"with_no_vacancy": {"distance_from_the_site_Å": 0.4, "neighbours": {"N": {"count": 2, "shortest_Å": 1.94, "mean_Å": 1.94}, "Nb": {"count": 8, "shortest_Å": 2.61, "mean_Å": 2.95}}, "charge_e": 0.55, "volume_Å³": 13.2, "moment_μB": 0.0}, "at_the_start": {"neighbours": {"N": {"count": 3, "shortest_Å": 1.98, "mean_Å": 2.01}, "Nb": {"count": 7, "shortest_Å": 2.73, "mean_Å": 2.94}}, "charge_e": 0.87, "volume_Å³": 12.6, "moment_μB": 0.0, "atoms_near": "N -1.67 -0.39 0.99; N 0.78 1.78 -0.51; N -1.05 -0.16 -1.73; N 1.82 -0.43 -1.95; Nb 2.06 -1.77 -0.26; Nb -1.13 1.07 2.39; Nb 1.39 -0.74 2.38; Nb 0.44 1.46 -2.57; Nb 1.37 2.17 1.54; N 0.81 -2.56 1.43; Nb -2.56 -1.55 -0.65; Nb 0.15 -1.95 -2.38; N -1.45 2.64 0.97; N 2.84 0.81 1.12; Nb 2.95 1.17 -1.04; Nb -1.26 -1.90 2.52"}, "at_the_top": {"neighbours": {"N": {"count": 3, "shortest_Å": 1.96, "mean_Å": 2.06}, "Nb": {"count": 6, "shortest_Å": 2.91, "mean_Å": 3.01}}, "charge_e": 1.18, "volume_Å³": 12.3, "moment_μB": 0.0, "atoms_near": "N 0.13 -1.34 1.43; N 0.36 1.53 1.38; N 0.70 -1.40 -1.46; N -2.07 -1.11 -0.20; N -1.99 1.92 -0.33; N 0.79 1.74 -2.09; Nb -0.77 -2.78 -0.35; Nb 0.67 0.11 2.90; Nb -1.97 -1.17 1.90; Nb -1.85 1.66 1.67; N 2.82 1.01 -0.31; Nb 2.24 0.12 -2.15; Nb 1.43 2.74 -0.38; N -1.89 -0.03 -2.73; Nb -3.24 0.24 -1.14; Nb -0.20 -1.26 -3.27; Nb -1.25 2.53 -2.18"}, "moving_most_across_the_top": "N, 4.6 Å from the guest", "at_the_end": {"neighbours": {"N": {"count": 3, "shortest_Å": 2.01, "mean_Å": 2.06}, "Nb": {"count": 6, "shortest_Å": 2.79, "mean_Å": 3.06}}, "charge_e": 1.15, "volume_Å³": 12.5, "moment_μB": 0.0}, "jump_Å": 2.36, "neighbours_left_behind": 5, "other_atoms_that_moved_over_1_Å": [], "band": [[0.0, 0.0], [0.1, 0.16], [0.5, 0.59], [1.1, 0.45], [1.6, 1.11], [2.1, 1.28], [2.1, 1.59], [2.2, 1.31], [2.3, 1.57], [2.4, 1.41]], "band's_warnings": ["neb_end_point"], "moved_with_spin": false, "rise_in_the_cell's_pressure_from_start_to_top_GPa": -0.26, "estimated_change_at_a_relaxed_volume_eV": {"barrier": -0.01}}, "notes_on_the_results": {"doubts": ["The motion across the top is chiefly that of other atoms, so the barrier of the hopping atom's own step may differ.", "At the start, a host atom lies over 1 Å from its place in the hop of the host's own atom.", "At the end, a host atom lies over 1 Å from its place in the hop of the host's own atom."]}}, {"hop": 3, "cell": 2, "between_sites_of": "Nb", "substitution_energy_eV": {"r²SCAN": 3.14, "PBEsol": 3.07, "RPBE": 2.76}, "activation_over_the_host's_own_atom_eV": {"r²SCAN": -1.36, "PBEsol": -1.69, "RPBE": -1.45}, "barrier_of_the_host's_own_atom_eV": {"r²SCAN": 2.43, "PBEsol": 2.58, "RPBE": 2.27}, "vacancy's_formation_energy_with_no_guest_eV": {"r²SCAN": 0.37, "PBEsol": 0.47, "RPBE": -0.12}, "in_r²SCAN": {"with_no_vacancy": {"distance_from_the_site_Å": 0.6, "neighbours": {"N": {"count": 2, "shortest_Å": 1.94, "mean_Å": 1.98}, "Nb": {"count": 4, "shortest_Å": 2.6, "mean_Å": 2.76}}, "charge_e": 0.6, "volume_Å³": 14.7, "moment_μB": 0.0}, "at_the_start": {"neighbours": {"N": {"count": 2, "shortest_Å": 2.02, "mean_Å": 2.17}, "Nb": {"count": 5, "shortest_Å": 2.94, "mean_Å": 3.1}}, "charge_e": 0.73, "volume_Å³": 16.6, "moment_μB": 0.0, "atoms_near": "N 1.58 1.12 -0.57; N 0.60 -2.24 0.09; N -2.12 -1.18 -0.53; N -1.71 0.99 1.72; N 1.45 0.05 2.34; Nb 0.75 0.98 -2.67; Nb -1.99 0.01 -2.28; Nb -0.86 -2.66 -1.21; Nb 2.39 1.65 1.33; Nb -3.22 0.56 0.32; N -2.40 1.81 -1.35; Nb 3.20 -0.22 -0.83; N -1.19 -1.98 2.38; Nb 2.38 -1.75 1.63; Nb -0.03 1.47 3.16"}, "at_the_top": {"neighbours": {"N": {"count": 1, "shortest_Å": 1.91, "mean_Å": 1.91}, "Nb": {"count": 4, "shortest_Å": 2.77, "mean_Å": 2.98}}, "charge_e": 0.68, "volume_Å³": 18.2, "moment_μB": 0.0, "atoms_near": "N 1.85 0.07 -0.48; N -1.55 -0.09 1.90; N -2.27 0.81 -1.21; Nb 0.99 -0.04 -2.58; N -1.84 -2.18 -0.34; Nb -1.79 -1.00 -2.10; Nb 2.58 0.60 1.51; N 0.75 2.11 -2.10; N 1.63 -1.03 2.47; Nb -3.10 -0.51 0.44; Nb 0.17 0.40 3.32; N 1.30 2.04 2.33; N 0.90 -3.36 0.31; N -1.57 2.96 1.29; Nb 2.80 1.73 -1.46"}, "moving_most_across_the_top": "the guest", "at_the_end": {"neighbours": {"N": {"count": 2, "shortest_Å": 1.94, "mean_Å": 2.11}, "Nb": {"count": 7, "shortest_Å": 2.69, "mean_Å": 3.1}}, "charge_e": 0.72, "volume_Å³": 16.8, "moment_μB": 0.0}, "jump_Å": 1.97, "neighbours_left_behind": 2, "other_atoms_that_moved_over_1_Å": [], "band": [[0.0, 0.0], [0.2, 0.04], [0.5, 0.17], [0.8, 0.37], [1.1, 0.47], [1.4, 0.4], [1.7, 0.31], [1.8, 0.28], [2.0, 0.26]], "moved_with_spin": false, "rise_in_the_cell's_pressure_from_start_to_top_GPa": 0.19, "estimated_change_at_a_relaxed_volume_eV": {"barrier": -0.01}}}, {"hop": 4, "cell": 3, "between_sites_of": "Nb", "substitution_energy_eV": {"r²SCAN": 2.38, "PBEsol": 2.49, "RPBE": 2.24}, "activation_over_the_host's_own_atom_eV": {"r²SCAN": 0.2, "PBEsol": 0.0, "RPBE": 0.1}, "barrier_of_the_host's_own_atom_eV": {"r²SCAN": 0.47, "PBEsol": 0.57, "RPBE": 0.51}, "vacancy's_formation_energy_with_no_guest_eV": {"r²SCAN": 1.53, "PBEsol": 1.88, "RPBE": 1.11}, "in_r²SCAN": {"with_no_vacancy": {"distance_from_the_site_Å": 0.4, "neighbours": {"N": {"count": 2, "shortest_Å": 2.02, "mean_Å": 2.07}, "Nb": {"count": 7, "shortest_Å": 2.63, "mean_Å": 2.84}}, "charge_e": 0.18, "volume_Å³": 15.8, "moment_μB": 0.0}, "at_the_start": {"neighbours": {"N": {"count": 2, "shortest_Å": 1.9, "mean_Å": 1.91}, "Nb": {"count": 6, "shortest_Å": 2.67, "mean_Å": 2.84}}, "charge_e": 0.52, "volume_Å³": 15.1, "moment_μB": 0.0, "atoms_near": "N 0.78 0.60 -1.62; N 1.29 -0.71 1.24; N -1.48 -1.17 1.74; Nb -2.29 0.64 1.22; Nb -0.27 -0.98 -2.48; Nb -2.12 -1.73 -0.31; Nb 0.87 0.58 2.71; N -2.02 2.17 -0.19; Nb 0.19 -2.44 1.73; Nb -1.24 1.89 -2.04; N -0.52 2.10 2.24; N 1.98 2.71 0.61; N 1.00 -2.66 -1.98"}, "at_the_top": {"neighbours": {"N": {"count": 2, "shortest_Å": 1.93, "mean_Å": 1.95}, "Nb": {"count": 6, "shortest_Å": 2.67, "mean_Å": 2.96}}, "charge_e": 0.46, "volume_Å³": 16.4, "moment_μB": 0.0, "atoms_near": "N 1.02 0.06 -1.63; N 1.09 -0.96 1.33; Nb -0.57 -1.22 -2.30; N -1.66 -1.20 1.78; Nb 0.59 0.53 2.63; Nb -1.54 1.69 -1.77; N -2.34 1.91 0.14; Nb -2.35 -1.95 -0.22; N 1.72 2.49 0.83; Nb -0.06 -2.58 1.84; Nb -2.95 0.34 1.32; N -0.70 2.11 2.41; Nb 2.42 -1.65 -1.92; N 0.76 -2.94 -1.84"}, "moving_most_across_the_top": "N, 1.9 Å from the guest", "at_the_end": {"neighbours": {"N": {"count": 2, "shortest_Å": 1.91, "mean_Å": 1.98}, "Nb": {"count": 6, "shortest_Å": 2.67, "mean_Å": 3.02}}, "charge_e": 0.56, "volume_Å³": 15.9, "moment_μB": 0.0}, "jump_Å": 2.07, "neighbours_left_behind": 4, "other_atoms_that_moved_over_1_Å": [], "band": [[0.0, 0.0], [0.3, 0.06], [0.7, -0.34], [1.3, -0.37], [2.0, -0.86], [2.0, -1.21], [2.2, -1.3], [2.1, -0.89], [2.1, -1.2]], "band's_warnings": ["neb_end_point"], "other_bands'_tops_eV": ["0.09"], "moved_with_spin": false, "rise_in_the_cell's_pressure_from_start_to_top_GPa": 0.51, "estimated_change_at_a_relaxed_volume_eV": {"barrier": 0.0}}}], "run_times": ["r²SCAN relaxations and elastic bands in our DFT code, for a hop into a vacancy, 3 runs (111 atoms): 34 to 56 s each on one H200.", "searches for lower electronic states, and single points in r²SCAN, PBEsol and RPBE, in our DFT code, 7 runs (111 to 112 atoms): 28 to 86 s each on one H200.", "a search for paths on the learned potential PET-MAD-S 1.6, 4 runs (111 atoms): 443 to 622 s each on 4 vCPUs (AMD EPYC, Intel Xeon).", "r²SCAN relaxations and elastic bands in our DFT code, for a hop into a vacancy, 5 runs (111 atoms): 25 to 182 s each on one H100.", "searches for lower electronic states, and single points in r²SCAN, PBEsol and RPBE, in our DFT code, 8 runs (111 to 112 atoms): 28 to 83 s each on one H100.", "r²SCAN relaxations in our DFT code, of a guest on the host's site, 4 runs (112 atoms): 156 to 269 s each on 8 vCPUs (AMD EPYC 9755).", "r²SCAN relaxation of an element's crystal in our DFT code, 2 runs (1 to 2 atoms): 7 to 9 s each on 8 vCPUs (AMD EPYC).", "PBEsol relaxation of an element's crystal in our DFT code, 2 runs (1 to 2 atoms): 6 to 7 s each on 8 vCPUs (AMD EPYC).", "RPBE relaxation of an element's crystal in our DFT code, 2 runs (1 to 2 atoms): 6 to 7 s each on 8 vCPUs (AMD EPYC)."]}